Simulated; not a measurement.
{"formula": "RbCd(NO2)3", "space_group": "R3", "property": "band gap under pressure", "method": {"name": "r²SCAN, from cells of slightly less and more volume with the shape and atoms relaxed, at 0 K", "program": "dft", "known_error": "In our tests of r²SCAN on nine mostly stiff crystals without moments, the gap's dE/d ln V was on average 1.0 eV from the measured one and its dE/dP 7 meV per GPa, though a soft crystal's error per GPa can be many times that."}, "notes": ["The remaining notes are on the crystal's structure and ground state.", "The gap in r²SCAN is typically 20 to 30% too narrow, by our tests."], "caution": "The crystal's structure or ground state is in some doubt; see the notes after the results.", "values": {"gap_slope_with_pressure_meV_per_GPa": -46.3, "gap_slope_with_log_volume_eV": 1.66, "least_direct_gap_slope_with_log_volume_eV": 1.64, "hydrostatic_bulk_modulus_GPa": 35.8}, "structure": {"cell": {"a": 7.627, "c": 9.189}, "sites": [["Rb", "3a", 0, 0, 0], ["Cd", "3a", 0, 0, 0.4649], ["N", "9b", 0.1719, 0.3877, 0.3082], ["O", "9b", 0.0032, 0.2339, 0.2833], ["O", "9b", 0.1091, 0.7329, 0.4137]], "relaxed_in": "r²SCAN", "starting_structure": "a measured one from the Crystallography Open Database"}, "ground_state": {"method": "r²SCAN", "program": "dft", "energy_above_hull_meV_per_atom": 98, "band_gap_eV": 2.73, "magnetic_order": "none"}, "notes_on_the_results": {"notes": ["With 2% less and more volume (steps of 0.02 in ln V), and the shape and atoms relaxed, the pressure changes by +0.75 and −0.68 GPa, which is a bulk modulus of 35.8 GPa. Each 1% of volume changes a by 0.31% and c by 0.37%.", "The r²SCAN gap changes by −33 meV when squeezed and by +33 meV when stretched, so dE/d ln V is 1.66 eV and dE/dP is −46.3 meV per GPa.", "The gap stays direct, so the least direct gap has nearly the same slope.", "The remaining notes are on the crystal's structure and ground state.", "Learned potentials relaxed some other structures of this formula and put them higher, and DFT didn't calculate them, so one may still be lower."]}, "run_times": {"this_property": ["r²SCAN relaxation in a fixed cell, 7 runs (11 atoms, 250 k-points): from 10 s (4 steps) to 17 s (6 steps) on 16 vCPUs (AMD EPYC), summing to 83 s.", "r²SCAN single point with band energies, 3 runs (11 atoms, 54 k-points, bands at 28 k-points): 14 s each on 4 vCPUs (AMD EPYC), summing to 42 s.", "Together these used 25 vCPU-minutes."]}}